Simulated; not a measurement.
{"property": "formation energy and charge levels of a defect in a 2D semiconductor or insulator", "host": "monolayer WSe₂ (2H)", "formula": "WSe2", "defect": "Zn on a site of W beside O on a site of Se", "symbol": "Zn_W–O_Se", "series": ["Atoms on a site of W, beside O on a site of Se, in monolayer WSe₂, with what is put in changing", "Monolayers with Zn on the site of a cation beside O on the site of an anion, with the host changing"], "method": "Plane-wave PAW DFT in our DFT code, on a free-standing monolayer that repeats only in its plane, with no symmetry and no vibrations. r²SCAN+rVV10 made 99 rough relaxations in a cell of 48 sites at one k-point, from different sites, remade bonds, random moves and net spins, and from the lowest neutral shapes among 120 relaxations in a learned potential. The search had no starts from the learned potential PET-MAD. In 3,051 other cases its starts gave a neutral form over 0.1 eV (4% of a typical gap) below the other first starts' in 1.0%, and such a form of another defect in 2.4%. That test covered only neutral states. r²SCAN+rVV10 relaxed the lowest few at each charge in the main cell of 108 sites at Γ, and HSE06, which has no dispersion here, relaxed the lowest few of those, and each charge's shape at the next. r²SCAN+rVV10 also tried HSE06's lowest. rev-vdW-DF2 relaxed only r²SCAN+rVV10's lowest, or failing that HSE06's. Each of these three functionals has its own lattice, which is held. Forces were brought under 0.025 eV/Å. The charges from −2 to +2 were tried. The screened hybrid is a single point on HSE06's structure. It is r²SCAN with a share of exact exchange that follows the sheet's calculated screening, from 6% at short range to 100% at long range. Spin–orbit coupling is only in the values that name it, which are single points with any moment along the normal. Each listed charge's lowest state in the main cell was tested by our DFT code's search for lower electronic states. A charged cell is corrected to a lone defect by our own form of the dielectric-slab correction (after Komsa and others, Phys. Rev. X 4, 031044), with r²SCAN+rVV10's static polarisabilities and the far atoms' potentials.", "lab_check_and_known_error": "This kind missed its lab check for levels, sites and ionisation energies, and passed it for the type of doping. The levels were measured by tunnelling in Mo and W dichalcogenides on substrates, while these sheets are free, and are themselves uncertain by 0.1 to 0.35 eV. With spin–orbit shifts added, HSE06's one-electron levels missed 21 measured depths by 0.30 eV on average (14% of the gap, against a mark of 10%), mostly by being shallower, and ordered 87% of clearly different pairs rightly. Its charge transition levels missed 12 by 0.29 eV (15%), the screened hybrid's by 0.27 (14%), and both ordered only 55% rightly. HSE06 had the measured type of doping in 24 of 26 cases, and the site, shape or spin in 10 of 14, some of them measured on thicker crystals, and two hosts' ionisation energies missed by 3% on average. Before doubtful measurements were set aside those were 25 of 29, 10 of 15 and, for three hosts, 6%. No formation energy was checked against a measurement. In r²SCAN+rVV10, and mostly in Mo and W dichalcogenides, a cell about twice as large moved formation energies and levels by 0.02 eV on average (under 1% of the mean energy or gap), though a shallow carrier's can move by 0.2. In that functional VASP repeated 49 formation energies to 0.02 eV on average (0.7% of their mean size), and 99 levels to under 0.01 eV (0.3% of the gap). In 59 cases from across this kind, a search with three times the starts found an HSE06 state that was over 0.1 eV lower (4% of a typical gap) at 10 of 195 charges, by up to 0.85 eV, though at none in a Mo or W dichalcogenide.", "definitions": "A defect counts as named while its guests stay near their sites and no other atom leaves its own by most of a bond. Other defects of the same atoms, such as swaps, weren't searched in full. Charge transition levels are thermodynamic, between the lowest shapes and spins found at each charge, and include the weakly screened energy of charging a sheet in vacuum. Of the band gaps, only the screened hybrid's and G₀W₀'s have that energy too, so a level just beyond another method's edge (a negative depth) can be inside a free sheet's gap. The screened hybrid's depths can be a few tenths of an eV too large, as its gap is mostly wider than G₀W₀'s and lacks spin–orbit coupling. A substrate or a dielectric would narrow the gap, and make donors and acceptors shallower. A carrier spreads over the cell if its mean weight on the outer half of the atoms is over 60% of that on all. A charge that is only such a carrier isn't counted, and a method that doesn't hold a charge has no value for its levels. A defect that is positive at mid-gap acts as a donor, and one that is negative as an acceptor, while a neutral one may still be a deep trap. There two charges are given where a level lies within 0.1 eV, and a neutral defect's spread carrier counts as given up. The screening length is 2π times the in-plane polarisability. One-electron levels are Kohn–Sham eigenvalues above that method's valence band, aligned by the far atoms with no charge correction. They're among the ten bands on either side of the last filled one, less those that spread over the cell. Without spin or spin–orbit coupling each holds two electrons. HSE06's solid reservoirs have r²SCAN+rVV10's cells, which are scaled to its own minimum unless they hold layers, chains or molecules. In a limit that is rich in one of the host's elements, the monolayer sets the other's, and no further compound is considered. A method in which the monolayer is unstable against its elements has no such limits. Heights count from the bent sheet, and nearest atoms are in Å from the defect's middle, with z along the normal. Moments are Hirshfeld's. A small v is a vacancy.", "notes": ["Zn_W–O_Se(0) has another spin within 0.05 eV in HSE06, so its spin is undecided.", "Zn_W–O_Se(0) has opposed moments in HSE06, which favours them, so it may be a broken-symmetry stand-in for the true spin state. Its largest moment is 0.4 μB there, and 0.3 in r²SCAN+rVV10.", "Zn_W–O_Se(-1) has another spin within 0.05 eV in HSE06, so its spin is undecided.", "Zn_W–O_Se(-1) has opposed moments in HSE06, which favours them, so it may be a broken-symmetry stand-in for the true spin state. Its largest moment is 0.4 μB there, and 0.3 in r²SCAN+rVV10.", "Zn_W–O_Se(-1) ended with another shape in rev-vdW-DF2 than it started with.", "Zn_W–O_Se(-2) has another spin within 0.05 eV in HSE06, so its spin is undecided.", "In r²SCAN+rVV10 the level to the charge +2 lies well inside the valence band, and isn't listed.", "In HSE06 the charge -2 is stable over less than 0.15 eV, which is within the method's error."], "host_values": {"lattice_constants_Å": {"HSE06": [3.287], "r²SCAN+rVV10": [3.299], "rev-vdW-DF2": [3.304]}, "bonds_in_HSE06_Å": {"W–Se": [2.52]}, "band_gap_eV": {"HSE06": 2.08, "screened hybrid": 2.58, "r²SCAN+rVV10": 1.7, "rev-vdW-DF2": 1.6, "r²SCAN+rVV10 with spin–orbit coupling": 1.41, "G₀W₀ from r²SCAN, on HSE06's structure": 2.35}, "valence_band_from_the_vacuum_eV": {"HSE06": -5.47, "screened hybrid": -5.77, "r²SCAN+rVV10": -5.34, "rev-vdW-DF2": -5.31, "r²SCAN+rVV10 with spin–orbit coupling": -5.09}, "static_screening_length_in_r²SCAN+rVV10_Å": 44.1, "formation_energy_eV_per_formula_unit": {"HSE06": -1.94, "r²SCAN+rVV10": -1.62, "rev-vdW-DF2": -1.48}}, "formation_energy_when_neutral_eV": {"from hcp Zn, O₂ gas, bcc W and solid Se (P3_121)": {"HSE06": 2.63, "r²SCAN+rVV10": 1.92, "rev-vdW-DF2": 1.86}, "on the two limits": "They are lower bounds, since a guest's own compounds with the host's elements may form first, which can raise them by several eV.", "W-rich, with Zn from hcp Zn and O from O₂ gas": {"HSE06": 1.65, "r²SCAN+rVV10": 1.11, "rev-vdW-DF2": 1.12}, "Se-rich, with Zn from hcp Zn and O from O₂ gas": {"HSE06": 0.68, "r²SCAN+rVV10": 0.3, "rev-vdW-DF2": 0.38}}, "energy_to_part_it_into_its_two_neutral_defects_eV": {"HSE06": 0.4, "r²SCAN+rVV10": 0.36, "rev-vdW-DF2": 0.38}, "charge_with_the_Fermi_level_at_mid_gap": {"HSE06": "0 or -1", "screened hybrid": "0 or -1", "r²SCAN+rVV10": "0 or -1", "rev-vdW-DF2": "0 or -1"}, "charges_stable_within_the_gap": {"HSE06": [1, 0, -1, -2], "screened hybrid": [1, 0, -1, -2]}, "charge_transition_levels": [{"transition": "(+1/0)", "from_the_vacuum_eV": {"HSE06": -5.31, "screened hybrid": -5.35, "r²SCAN+rVV10": -5.32, "rev-vdW-DF2": -5.34, "r²SCAN+rVV10 with spin–orbit coupling": -5.28}, "above_the_valence_band_eV": {"HSE06": 0.16, "screened hybrid": 0.42, "r²SCAN+rVV10": 0.02, "rev-vdW-DF2": -0.02, "r²SCAN+rVV10 with spin–orbit coupling": -0.19}, "below_the_conduction_band_eV": {"HSE06": 1.91, "screened hybrid": 2.16, "r²SCAN+rVV10": 1.68, "rev-vdW-DF2": 1.62, "r²SCAN+rVV10 with spin–orbit coupling": 1.61}}, {"transition": "(0/-1)", "from_the_vacuum_eV": {"HSE06": -4.4, "screened hybrid": -4.43, "r²SCAN+rVV10": -4.42, "rev-vdW-DF2": -4.43, "r²SCAN+rVV10 with spin–orbit coupling": -4.37}, "above_the_valence_band_eV": {"HSE06": 1.07, "screened hybrid": 1.33, "r²SCAN+rVV10": 0.92, "rev-vdW-DF2": 0.88, "r²SCAN+rVV10 with spin–orbit coupling": 0.72}, "below_the_conduction_band_eV": {"HSE06": 1.01, "screened hybrid": 1.24, "r²SCAN+rVV10": 0.78, "rev-vdW-DF2": 0.71, "r²SCAN+rVV10 with spin–orbit coupling": 0.69}}, {"transition": "(-1/-2)", "from_the_vacuum_eV": {"HSE06": -3.46, "screened hybrid": -3.49, "r²SCAN+rVV10": -3.51, "rev-vdW-DF2": -3.51, "r²SCAN+rVV10 with spin–orbit coupling": -3.49}, "above_the_valence_band_eV": {"HSE06": 2.01, "screened hybrid": 2.28, "r²SCAN+rVV10": 1.84, "rev-vdW-DF2": 1.8, "r²SCAN+rVV10 with spin–orbit coupling": 1.6}, "below_the_conduction_band_eV": {"HSE06": 0.07, "screened hybrid": 0.3, "r²SCAN+rVV10": -0.14, "rev-vdW-DF2": -0.2, "r²SCAN+rVV10 with spin–orbit coupling": -0.19}}], "agreement_of_the_methods": "HSE06, r²SCAN+rVV10 and rev-vdW-DF2 agree on the sign of the formation energy from the elements, and span 0.77 eV, or 29% of the largest. HSE06, screened hybrid, r²SCAN+rVV10 and rev-vdW-DF2 agree on its charge at mid-gap, though a level lies close to there. From the vacuum, the 4 functionals' (+1/0) levels span 0.04 eV, or 2% of HSE06's gap. From the vacuum, the 4 functionals' (0/-1) levels span 0.03 eV, or 1% of HSE06's gap. From the vacuum, the 4 functionals' (-1/-2) levels span 0.05 eV, or 2% of HSE06's gap.", "states": [{"charge": 1, "method": "HSE06", "net_spin_μB": 1, "structure": "One Zn lies 0.57 Å along the normal and 0.09 Å sideways from a site of W, with 5 Se at 2.44 (×2), 2.50 and 2.74 (×2) Å and 2 W at 3.35 Å. One O lies 0.65 Å inwards and 0.37 Å sideways from a site of Se, with 2 W at 1.95 Å. The two sites are 2.52 Å apart. The Zn and the O are 2.86 Å apart.", "largest_moments_μB": ["W 0.35", "W 0.35"], "Bader_charges_e": ["Zn +0.85", "O -1.10"], "one_electron_levels_in_the_gap_eV": {"HSE06": ["0.78: up, empty, 61% on W, 35% on Se", "0.94: up, empty, 63% on W, 29% on Se", "1.80: up, empty, 75% on W, 24% on Se", "0.80 (×2): down, empty, 62% on W, 33% on Se", "1.19: down, empty, 64% on W, 30% on Se"], "r²SCAN+rVV10 with spin–orbit coupling": ["0.20: empty", "0.25: empty", "0.39 (×2): empty", "0.56: empty", "1.20: empty"]}, "charge_correction_eV": 0.7, "nearest_atoms": ["Zn 0.00 -1.18 -0.69", "O 0.00 1.18 0.92", "W -1.52 1.90 -0.08", "W 1.52 1.90 -0.08", "Se 1.59 -1.98 1.40", "Se -1.59 -1.98 1.40", "Se 1.87 -2.18 -1.90", "Se -1.87 -2.18 -1.90", "Se 0.00 1.01 -1.90", "Se 1.62 3.70 1.65", "Se -1.62 3.70 1.65", "Se -3.14 0.80 1.57", "Se 3.14 0.80 1.57", "W 1.70 -4.01 -0.13", "W -1.70 -4.01 -0.13", "W 3.36 -1.15 -0.08", "W -3.36 -1.15 -0.08", "W 0.00 4.64 -0.04", "Se 0.00 -4.93 -1.76"], "next_states_found": [{"higher_by_eV": {"HSE06": 0.36}, "net_spin_μB": 3, "structure": "One Zn lies 0.06 Å along the normal and 0.22 Å sideways from a site of W, with 1 O at 2.18 Å, 5 Se at 2.58, 2.60 (×3) and 2.64 Å and 4 W at 3.13, 3.15 and 3.35 (×2) Å. One O lies 0.71 Å inwards and 0.25 Å sideways from a site of Se, with 2 W at 1.96 and 2.03 Å and 1 Zn at 2.18 Å. The two sites are 2.52 Å apart. The Zn and the O are 2.18 Å apart."}]}, {"charge": 0, "method": "HSE06", "net_spin_μB": 0, "structure": "One Zn lies 0.58 Å along the normal and 0.14 Å sideways from a site of W, with 4 Se at 2.45 (×2), 2.48 and 2.56 Å and 3 W at 3.25, 3.31 and 3.34 Å. From it, that site's other neighbours are 1 Se at 3.09 Å. One O lies 0.71 Å inwards and 0.30 Å sideways from a site of Se, with 2 W at 1.90 and 2.02 Å. The two sites are 2.52 Å apart. The Zn and the O are 2.69 Å apart.", "largest_moments_μB": ["W 0.38", "W -0.36", "W -0.33", "W 0.28"], "Bader_charges_e": ["Zn +0.86", "O -1.11"], "one_electron_levels_in_the_gap_eV": {"HSE06": ["0.24: up, filled, 63% on W, 33% on Se", "1.01: up, empty, 62% on W, 33% on Se", "1.28: up, empty, 63% on W, 31% on Se", "0.17: down, filled, 65% on W, 33% on Se", "1.08: down, empty, 61% on W, 34% on Se", "1.26: down, empty, 63% on W, 30% on Se"], "r²SCAN+rVV10 with spin–orbit coupling": ["0.02: filled", "0.06: filled", "0.46: empty", "0.51: empty", "0.66 (×2): empty"]}, "nearest_atoms": ["Zn -0.07 -1.10 -0.70", "O 0.07 1.10 0.85", "W 1.53 1.88 -0.08", "W -1.51 1.84 -0.16", "Se -1.42 -1.94 1.30", "Se -1.82 -2.20 -1.99", "Se 1.87 -2.16 -1.74", "Se 0.06 1.03 -1.98", "Se 1.77 -2.08 1.57", "Se -1.56 3.64 1.59", "Se 3.18 0.79 1.60", "Se 1.67 3.68 1.64", "Se -3.10 0.78 1.51", "W -3.27 -1.11 -0.18", "W -1.63 -4.00 -0.15", "W 3.43 -1.20 0.03", "W 1.78 -4.04 -0.05", "W 0.07 4.63 -0.07", "Se -3.22 0.85 -1.77"], "next_states_found": [{"higher_by_eV": {"HSE06": 0.01}, "net_spin_μB": 2, "structure": "One Zn lies 0.53 Å along the normal and 0.14 Å sideways from a site of W, with 4 Se at 2.45 (×2), 2.49 and 2.55 Å and 3 W at 3.25 and 3.33 (×2) Å. From it, that site's other neighbours are 1 Se at 3.04 Å. One O lies 0.70 Å inwards and 0.30 Å sideways from a site of Se, with 2 W at 1.91 and 2.02 Å. The two sites are 2.52 Å apart. The Zn and the O are 2.67 Å apart."}, {"higher_by_eV": {"HSE06": 0.12}, "net_spin_μB": 0, "structure": "One Zn lies 0.56 Å along the normal and 0.11 Å sideways from a site of W, with 5 Se at 2.43 (×2), 2.55 and 2.71 (×2) Å and 4 W at 3.29 (×2) and 3.39 (×2) Å. One O lies 0.65 Å inwards and 0.37 Å sideways from a site of Se, with 2 W at 1.95 Å. The two sites are 2.52 Å apart. The Zn and the O are 2.87 Å apart."}]}, {"charge": -1, "method": "HSE06", "net_spin_μB": 1, "structure": "One Zn lies 0.08 Å along the normal and 0.10 Å sideways from a site of W, with 1 O at 2.25 Å, 5 Se at 2.60 (×4) and 2.66 Å and 4 W at 3.21 (×2) and 3.36 (×2) Å. One O lies 0.72 Å inwards and 0.22 Å sideways from a site of Se, with 2 W at 1.99 Å and 1 Zn at 2.25 Å. The two sites are 2.52 Å apart. The Zn and the O are 2.25 Å apart.", "largest_moments_μB": ["W 0.37", "W 0.37", "W 0.36", "W 0.36", "W -0.34", "W -0.34"], "Bader_charges_e": ["Zn +0.97", "O -1.16"], "one_electron_levels_in_the_gap_eV": {"HSE06": ["0.11: up, filled, 86% on Se, 9% on W, 5% on Zn", "0.43: up, filled, 59% on W, 38% on Se", "0.47: up, filled, 63% on W, 30% on Se", "1.29: up, empty, 65% on W, 30% on Se", "1.94: up, empty, 73% on W, 26% on Se", "0.17: down, filled, 86% on Se, 9% on W, 5% on Zn", "0.31: down, filled, 59% on W, 38% on Se", "1.33: down, empty, 62% on W, 33% on Se", "1.56: down, empty, 65% on W, 28% on Se"], "r²SCAN+rVV10 with spin–orbit coupling": ["0.01: filled", "0.15 (×2): filled", "0.35: filled", "0.67: empty", "0.73: empty", "0.90: empty"]}, "charge_correction_eV": 0.78, "nearest_atoms": ["Zn 0.00 -1.01 -0.14", "O 0.00 1.01 0.86", "W -1.53 1.82 -0.13", "W 1.53 1.82 -0.13", "Se 1.67 -2.04 1.58", "Se -1.67 -2.04 1.58", "Se -1.74 -2.12 -1.72", "Se 1.74 -2.12 -1.72", "Se 0.00 0.94 -1.96", "Se 3.15 0.79 1.56", "Se -3.15 0.79 1.56", "Se -1.61 3.63 1.61", "Se 1.61 3.63 1.61", "W 3.36 -1.14 -0.05", "W -3.36 -1.14 -0.05", "W 1.71 -4.00 -0.03", "W -1.71 -4.00 -0.03", "W 0.00 4.61 -0.07"], "next_states_found": [{"higher_by_eV": {"HSE06": 0.0}, "net_spin_μB": 3, "structure": "One Zn lies 0.11 Å sideways from a site of W, with 1 O at 2.19 Å, 5 Se at 2.58 (×2), 2.63 (×2) and 2.68 Å and 4 W at 3.20 (×2) and 3.36 (×2) Å. One O lies 0.71 Å inwards and 0.21 Å sideways from a site of Se, with 2 W at 2.00 Å and 1 Zn at 2.19 Å. The two sites are 2.52 Å apart. The Zn and the O are 2.20 Å apart."}, {"higher_by_eV": {"HSE06": 0.06}, "net_spin_μB": 1, "structure": "One Zn lies 0.41 Å along the normal and 0.07 Å sideways from a site of W, with 5 Se at 2.47 (×2), 2.56 (×2) and 2.82 Å and 4 W at 3.30 (×2), 3.36 and 3.40 Å. One O lies 0.69 Å inwards and 0.32 Å sideways from a site of Se, with 2 W at 1.91 and 2.00 Å. The two sites are 2.52 Å apart. The Zn and the O are 2.64 Å apart."}]}, {"charge": -2, "method": "HSE06", "net_spin_μB": 2, "structure": "One Zn lies 0.06 Å along the normal and 0.12 Å sideways from a site of W, with 1 O at 2.15 Å, 5 Se at 2.56 (×2), 2.60 (×2) and 2.80 Å and 4 W at 3.22 (×2) and 3.35 (×2) Å. One O lies 0.75 Å inwards and 0.21 Å sideways from a site of Se, with 2 W at 2.00 Å and 1 Zn at 2.15 Å. The two sites are 2.52 Å apart. The Zn and the O are 2.14 Å apart.", "largest_moments_μB": ["W 0.45", "W 0.45", "W 0.30", "W 0.29", "Se 0.06", "Se 0.06", "Zn 0.05"], "Bader_charges_e": ["Zn +0.99", "O -1.17"], "one_electron_levels_in_the_gap_eV": {"HSE06": ["0.28: up, filled, 86% on Se, 9% on W, 5% on Zn", "0.53 (×2): up, filled, 60% on W, 37% on Se", "0.75: up, filled, 65% on W, 29% on Se", "0.38: down, filled, 86% on Se, 9% on W, 5% on Zn", "0.70: down, filled, 62% on W, 35% on Se", "1.58: down, empty, 59% on W, 37% on Se", "1.63: down, empty, 66% on W, 28% on Se"], "r²SCAN+rVV10 with spin–orbit coupling": ["0.14: filled", "0.20: filled", "0.25: filled", "0.44: filled", "0.48: filled", "0.53: filled", "0.94: empty", "1.01: empty"]}, "charge_correction_eV": 3.05, "nearest_atoms": ["Zn 0.00 -0.99 0.00", "O 0.00 0.99 0.82", "W -1.53 1.83 -0.16", "W 1.53 1.83 -0.16", "Se 1.67 -2.06 1.63", "Se -1.67 -2.06 1.63", "Se -1.67 -2.10 -1.66", "Se 1.67 -2.10 -1.66", "Se 0.00 0.98 -1.99", "Se 3.14 0.79 1.55", "Se -3.14 0.79 1.55", "Se -1.60 3.63 1.59", "Se 1.60 3.63 1.59", "W 3.34 -1.17 -0.04", "W -3.34 -1.17 -0.04", "W 1.64 -4.03 0.00", "W -1.64 -4.03 0.00", "W 0.00 4.62 -0.09"], "next_states_found": [{"higher_by_eV": {"HSE06": 0.02}, "net_spin_μB": 0, "structure": "One Zn lies 0.12 Å sideways from a site of W, with 1 O at 2.17 Å, 5 Se at 2.58 (×2), 2.60 (×2) and 2.76 Å and 4 W at 3.21 (×2) and 3.34 (×2) Å. One O lies 0.75 Å inwards and 0.21 Å sideways from a site of Se, with 2 W at 2.00 Å and 1 Zn at 2.17 Å. The two sites are 2.52 Å apart. The Zn and the O are 2.16 Å apart. Its moments are opposed (a broken-symmetry state), so this isn't a true gap between multiplets."}, {"higher_by_eV": {"HSE06": 0.13}, "net_spin_μB": 0, "structure": "One Zn lies 0.43 Å along the normal and 0.28 Å sideways from a site of W, with 4 Se at 2.46, 2.48, 2.50 and 2.52 Å and 4 W at 3.12 (×2), 3.29 and 3.40 Å. From it, that site's other neighbours are 1 Se at 3.15 Å. One O lies 0.76 Å inwards and 0.26 Å sideways from a site of Se, with 2 W at 1.90 and 2.03 Å. The two sites are 2.52 Å apart. The Zn and the O are 2.41 Å apart."}]}], "lowest_neutral_shapes_of_the_search": [{"method": "r²SCAN+rVV10, roughly, in the small cell", "above_the_lowest_eV": 0.0, "net_spin_μB": 0, "structure": "One Zn lies 0.88 Å along the normal and 0.15 Å sideways from a site of W, with 1 O at 1.97 Å, 2 Se at 2.38 Å and 2 W at 3.36 Å. From it, that site's other neighbours are 3 Se at 2.95 (×2) and 3.56 Å. One O lies 0.77 Å inwards and 0.21 Å sideways from a site of Se, with 1 Zn at 1.97 Å and 2 W at 2.02 Å. The two sites are 2.52 Å apart. The Zn and the O are 1.96 Å apart."}, {"method": "r²SCAN+rVV10, roughly, in the small cell", "above_the_lowest_eV": 0.01, "net_spin_μB": 0, "structure": "One Zn lies 0.48 Å along the normal from a site of W, with 5 Se at 2.44 (×2), 2.51 and 2.71 (×2) Å and 5 W at 3.34 (×2), 3.38 (×2) and 3.41 Å. One O lies 0.63 Å inwards and 0.34 Å sideways from a site of Se, with 2 W at 1.96 Å. The two sites are 2.52 Å apart. The Zn and the O are 2.75 Å apart."}, {"method": "r²SCAN+rVV10, roughly, in the small cell", "above_the_lowest_eV": 0.01, "net_spin_μB": 2, "structure": "One Zn lies 0.51 Å along the normal and 0.17 Å sideways from a site of W, with 4 Se at 2.44 (×2), 2.47 and 2.52 Å and 3 W at 3.22, 3.27 and 3.33 Å. From it, that site's other neighbours are 1 Se at 3.08 Å. One O lies 0.68 Å inwards and 0.29 Å sideways from a site of Se, with 2 W at 1.92 and 2.01 Å. The two sites are 2.53 Å apart. The Zn and the O are 2.65 Å apart."}, {"method": "r²SCAN+rVV10, roughly, in the small cell", "above_the_lowest_eV": 0.04, "net_spin_μB": 0, "structure": "One Zn lies 0.14 Å along the normal and 0.16 Å sideways from a site of W, with 1 O at 2.14 Å, 5 Se at 2.55 (×2), 2.63 (×2) and 2.87 Å and 4 W at 3.19 (×2) and 3.33 (×2) Å. One O lies 0.71 Å inwards and 0.25 Å sideways from a site of Se, with 2 W at 2.00 Å and 1 Zn at 2.14 Å. The two sites are 2.53 Å apart. The Zn and the O are 2.15 Å apart."}], "run_times": ["r²SCAN+rVV10 single point in our DFT code (48 atoms): 18 s on 4 vCPUs (AMD EPYC).", "r²SCAN+rVV10 rough relaxations of the search, up to eight in turn, in our DFT code, 24 runs (48 atoms): 88 to 1,932 s each on 4 vCPUs (AMD EPYC 9755).", "relaxations with a learned potential, and not DFT (48 atoms): 3 s on one shared H100.", "r²SCAN+rVV10 single point in our DFT code, 6 runs (108 atoms): 47 to 367 s each on 16 vCPUs (AMD EPYC, AMD EPYC 9755).", "r²SCAN+rVV10 relaxation in our DFT code, 19 runs (108 atoms): 136 to 804 s each on 16 vCPUs (AMD EPYC 9755, Intel Xeon 6975P-C).", "HSE06 single point in our DFT code (108 atoms): 17 s on one H200.", "HSE06 relaxation in our DFT code, 19 runs (108 atoms): 19 to 51 s each on one H100.", "HSE06 search for a lower electronic state in our DFT code, 5 runs (108 atoms): 61 to 84 s each on one H100.", "r²SCAN+rVV10 search for a lower electronic state in our DFT code, 8 runs (108 atoms): 567 to 3,534 s each on 16 vCPUs (AMD EPYC 9755, Intel Xeon 6975P-C).", "screened hybrid single point in our DFT code (108 atoms): 36 s on one H200.", "screened hybrid single point with a search for a lower electronic state in our DFT code, 4 runs (108 atoms): 137 to 167 s each on one H100.", "rev-vdW-DF2 single point in our DFT code (108 atoms): 42 s on 16 vCPUs (AMD EPYC).", "rev-vdW-DF2 relaxation with a search for a lower electronic state in our DFT code, 4 runs (108 atoms): 427 to 903 s each on 16 vCPUs (AMD EPYC 9755, Intel Xeon 6975P-C).", "r²SCAN+rVV10 spin–orbit single point in our DFT code (108 atoms): 15 s on one H200.", "r²SCAN+rVV10 spin–orbit single point with a search for a lower electronic state in our DFT code, 4 runs (108 atoms): 53 to 62 s each on one H100."]}